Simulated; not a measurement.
{"material": "amorphous SiO₂/largely crystalline HfO₂ with an oxide layer of 50% Nb and 50% Sc, at 10.9×10¹⁴ cations/cm²", "family": "thinner and thicker dipole layers between amorphous silica and largely crystalline hafnia", "design": {"dopant": "Nb", "codopant": "Sc", "share": 50, "cations": 12}, "added_cations_1e14_per_cm2": {"Nb": 5.44, "Sc": 5.44}, "method": "Learned potentials made this structure. NEP89 quenched the two films, and PET-MAD relaxed them, and then, with every mass set to 25 u, melted the middle of the stack at 5000 K, held it at 3200 K for 4.5 ps, cooled it to 1400 K in 9 ps and then to 100 K, and relaxed it. r²SCAN at 500 eV (PAW, Γ point, dipole correction) then relaxed it for up to 12 steps, towards 0.12 eV/Å. Atoms tagged 0 stayed where the potentials put them, and those tagged 2 moved as one body. The undoped stacks' and crystalline oxides' values were calculated beforehand in the DFT code, with the same PAW files. A threshold shift is the vacuum step of a blank, which is the same stack with a layer of HfO₂, less this stack's. The blank's layer has as many cations as this one. What HSE06 adds to the blank is taken from a blank with eight. No cell was tested for whether bonds still join the silica to the hafnia.", "check_against_measurements": "At this dose the method failed its check. With La, Al and Y, mean shifts from the blank were 0.37 V off, where predicting no shift gives 0.29, though the three came out in the measured order. From the stack with no layer, which wasn't the check's zero, they were 0.20 V off. The measured values were interpolated or scaled from other doses, and the other elements and quantities are unchecked at this one. No measured shift was compared for Nb. Measured with Sc alone, in other stacks: −0.05 V for a whole film of its oxide, with fixed charge taken out (Adachi et al., ECS Transactions 11(4), 157, 2007).", "limits": "There is no silicon channel, gate metal or fixed charge, and the layer was put at the interface by hand. The potentials have no explicit long-range electrostatics. PET-MAD's energies favour large dipoles more than r²SCAN's do, so it probably exaggerates differences between layers. The slab's free faces can set its gap. The melt's height is fixed by an assumed volume for each oxide, which the added thickness mostly repeats.", "note": "This is one small glass. Its step scatters from glass to glass by 0.6 to 1.2 V, depending on the layer, so only the mean of many is a prediction. A state's shares are as the DFT code divides it among the atoms, and another division would give other shares.", "zero_of_the_shifts": "The blank only adds HfO₂ to HfO₂, which should shift nothing, yet its vacuum step lies 0.41 ± 0.05 V from that of the stack with no layer, for an unknown cause. So the zero of these shifts is unsure by about that much, and those from the blank were mostly more negative than the measured ones. This layer's mean shift is negative from the blank and positive from the stack with no layer, so the calculation doesn't show which way it moves a threshold.", "threshold_shift_of_all_cells_V": {"mean": -0.199, "standard_error": 0.065, "cells": 128, "mean_from_the_stack_with_no_layer": 0.211}, "r2SCAN": {"vacuum_step_hafnia_less_silica_eV": -1.619, "slab_gap_eV": 3.286, "highest_filled_state_shares": {"Si": 0.03, "O": 0.95, "Hf": 0.0, "Sc": 0.02, "Nb": 0.0}, "lowest_empty_state_shares": {"Si": 0.0, "O": 0.3, "Hf": 0.03, "Sc": 0.01, "Nb": 0.65}, "threshold_shift_V": 0.191, "largest_force_left_eV_per_angstrom": 0.083, "dopants": {"Nb": {"effective_coordination_number": 4.77, "oxygen_bond_angstrom": 1.929, "share_of_its_oxygens_on_Si": 0.13, "share_of_its_oxygens_on_Hf": 0.67}, "Sc": {"effective_coordination_number": 4.87, "oxygen_bond_angstrom": 2.063, "share_of_its_oxygens_on_Si": 0.32, "share_of_its_oxygens_on_Hf": 0.39}}, "Si_O_Si_bridges": 42, "oxygens_on_one_Si": 12, "O_O_bonds": 0}, "structure_from_the_learned_potentials": {"cell_angstrom": [10.5, 10.5, 31.0], "elements": "Si Si O O O Si O Si Si O O Si O O Si O O O O O O Si O O Si Si Si Si O O O Si O O O O Si O Si O O O O O Si O O O Si O O Si O Si O O Si O O O Si O Si O O O O O Si O Si O O O O Hf O Hf O Hf O O Hf O Hf Hf O O Hf O O O Hf O Hf O Hf O O O Hf O Hf O Hf Hf O Hf O O O O O O O O O O O O Hf O O O O Hf Hf O O Hf O O O Hf Hf Hf O Hf O O Hf O O O O O O O O O Sc O O O Sc Nb O O O O Sc Nb O O O Sc Nb Nb O Nb Sc O O O O Sc Nb O O O", "tags": "011011000100011110110110101111011001110111111100100100111010000011000100212111112222122221121212211111221112212111212121221212121222212221112211111111111111111111111111111111111111", "positions_angstrom": [[5.265, 9.789, 6.35], [7.446, 5.876, 9.356], [1.05, 6.624, 13.244], [4.364, 3.748, 6.755], [8.513, 5.417, 10.513], [1.431, 5.196, 12.618], [2.082, 4.79, 7.406], [4.171, 7.804, 8.364], [0.012, 1.104, 7.077], [3.707, 9.554, 12.041], [4.382, 6.175, 8.083], [0.307, 8.926, 6.086], [2.952, 1.602, 7.56], [5.635, 1.285, 12.351], [7.509, 8.475, 10.646], [7.65, 0.928, 16.85], [7.989, 3.753, 14.045], [5.263, 8.869, 7.728], [8.27, 1.017, 12.519], [6.966, 10.003, 10.716], [6.665, 4.502, 8.876], [4.174, 9.184, 13.533], [1.811, 2.926, 9.304], [0.81, 10.486, 6.189], [7.013, 0.974, 11.535], [8.231, 9.89, 6.322], [2.083, 9.48, 15.282], [6.385, 7.155, 12.936], [0.896, 3.848, 13.372], [7.626, 7.874, 12.152], [0.596, 0.721, 8.575], [6.71, 4.643, 14.324], [3.348, 2.231, 13.509], [3.448, 6.298, 5.714], [4.139, 8.991, 5.424], [9.06, 8.322, 9.984], [2.932, 9.353, 10.635], [5.015, 3.947, 10.87], [2.056, 1.378, 8.893], [2.984, 8.49, 14.377], [1.519, 8.635, 10.814], [5.512, 9.584, 18.355], [6.671, 7.276, 9.856], [8.656, 9.212, 15.275], [9.917, 4.547, 10.421], [3.032, 5.053, 12.276], [1.498, 8.148, 5.294], [10.365, 4.466, 8.882], [4.762, 1.504, 13.703], [6.758, 9.815, 5.664], [2.825, 8.132, 7.505], [6.038, 3.279, 9.803], [8.307, 6.558, 8.175], [2.994, 7.885, 5.898], [3.912, 8.29, 9.859], [2.798, 0.333, 9.906], [4.626, 4.88, 12.136], [8.932, 0.849, 6.714], [0.556, 5.466, 11.182], [9.318, 9.075, 5.396], [3.603, 5.219, 6.975], [0.397, 2.699, 6.967], [4.455, 2.186, 7.362], [5.073, 0.924, 6.525], [7.091, 2.263, 10.506], [9.766, 3.152, 11.119], [5.297, 2.321, 8.761], [10.45, 8.149, 7.504], [1.056, 3.74, 8.075], [5.396, 6.305, 11.96], [9.045, 8.014, 8.333], [8.076, 9.159, 7.756], [2.054, 5.655, 25.646], [3.99, 2.094, 19.951], [9.05, 5.655, 25.642], [7.167, 5.164, 17.788], [1.779, 9.339, 18.756], [3.8, 5.994, 21.61], [9.459, 9.091, 18.305], [9.063, 8.696, 20.398], [9.043, 2.845, 25.702], [2.049, 0.404, 25.652], [0.301, 1.696, 25.28], [0.305, 0.443, 23.696], [8.966, 3.302, 20.055], [9.056, 9.534, 24.182], [9.055, 0.406, 25.654], [0.3, 3.169, 23.894], [3.802, 6.944, 25.278], [3.891, 4.629, 20.192], [5.658, 4.586, 22.028], [5.551, 8.094, 25.705], [7.336, 6.034, 21.582], [5.547, 0.404, 25.638], [9.43, 7.999, 16.688], [7.31, 0.437, 23.696], [2.053, 4.282, 24.174], [9.018, 4.582, 21.941], [2.177, 1.784, 21.778], [9.615, 1.783, 18.596], [5.534, 3.42, 20.326], [5.555, 7.094, 21.756], [9.047, 4.28, 24.176], [7.288, 5.691, 23.696], [0.223, 5.935, 21.495], [3.935, 0.814, 21.648], [3.753, 7.506, 20.069], [5.545, 4.284, 24.178], [2.054, 2.846, 25.703], [2.042, 7.038, 21.835], [2.052, 8.097, 25.704], [7.253, 4.762, 19.899], [2.039, 9.713, 22.009], [5.578, 9.798, 22.003], [7.306, 8.415, 23.893], [10.087, 5.071, 19.619], [5.547, 5.652, 25.656], [8.977, 9.836, 22.097], [3.79, 0.435, 23.691], [0.385, 7.661, 20.21], [5.553, 9.526, 24.175], [5.544, 2.845, 25.703], [0.352, 2.806, 20.55], [3.803, 8.411, 23.885], [9.061, 7.125, 21.816], [3.797, 1.695, 25.272], [2.299, 3.241, 20.181], [3.799, 3.159, 23.877], [5.056, 1.455, 17.599], [7.301, 6.944, 25.28], [0.305, 8.415, 23.883], [0.306, 5.692, 23.691], [7.294, 3.165, 23.883], [0.2, 1.114, 21.744], [0.305, 6.948, 25.274], [2.054, 9.532, 24.176], [3.806, 5.688, 23.694], [5.585, 8.635, 20.327], [5.632, 1.929, 21.798], [2.85, 10.042, 16.548], [7.297, 1.698, 25.274], [9.057, 8.094, 25.706], [1.964, 4.554, 21.882], [0.415, 3.443, 16.337], [4.548, 0.028, 14.325], [3.794, 9.946, 20.186], [7.06, 6.205, 14.046], [8.734, 3.99, 17.683], [10.426, 0.479, 16.572], [7.322, 7.53, 20.029], [0.207, 7.715, 11.818], [10.12, 9.332, 12.84], [5.455, 4.032, 18.155], [0.617, 8.747, 15.509], [3.519, 0.124, 18.238], [0.3, 4.749, 17.707], [7.868, 6.834, 17.119], [3.209, 3.174, 16.085], [5.347, 4.301, 13.485], [1.525, 0.274, 14.415], [1.733, 2.448, 14.611], [0.422, 0.339, 18.36], [1.89, 1.478, 18.612], [6.313, 4.55, 15.934], [7.049, 2.15, 19.518], [7.288, 0.722, 21.702], [4.925, 3.031, 16.506], [10.008, 10.185, 14.418], [8.836, 1.96, 21.611], [2.143, 8.555, 20.495], [9.305, 2.179, 16.505], [5.616, 2.206, 14.948], [9.943, 1.672, 14.488], [0.221, 6.402, 16.952], [10.49, 10.364, 20.248], [9.234, 2.731, 12.929], [6.722, 0.593, 18.339], [7.377, 10.081, 19.969], [1.888, 4.4, 18.519], [5.491, 8.278, 13.616]]}, "structure_after_r2SCAN": {"cell_angstrom": [10.5, 10.5, 31.0], "elements": "Si Si O O O Si O Si Si O O Si O O Si O O O O O O Si O O Si Si Si Si O O O Si O O O O Si O Si O O O O O Si O O O Si O O Si O Si O O Si O O O Si O Si O O O O O Si O Si O O O O Hf O Hf O Hf O O Hf O Hf Hf O O Hf O O O Hf O Hf O Hf O O O Hf O Hf O Hf Hf O Hf O O O O O O O O O O O O Hf O O O O Hf Hf O O Hf O O O Hf Hf Hf O Hf O O Hf O O O O O O O O O Sc O O O Sc Nb O O O O Sc Nb O O O Sc Nb Nb O Nb Sc O O O O Sc Nb O O O", "tags": "011011000100011110110110101111011001110111111100100100111010000011000100212111112222122221121212211111221112212111212121221212121222212221112211111111111111111111111111111111111111", "positions_angstrom": [[5.265, 9.789, 6.35], [7.452, 5.872, 9.358], [1.024, 6.583, 13.262], [4.364, 3.748, 6.755], [8.523, 5.417, 10.509], [1.412, 5.15, 12.647], [2.082, 4.79, 7.406], [4.171, 7.804, 8.364], [0.012, 1.104, 7.077], [3.654, 9.522, 12.067], [4.382, 6.175, 8.083], [0.307, 8.926, 6.086], [2.952, 1.602, 7.56], [5.594, 1.246, 12.387], [7.494, 8.449, 10.669], [7.556, 0.832, 16.91], [7.969, 3.714, 14.126], [5.263, 8.869, 7.728], [8.231, 1.011, 12.536], [6.942, 9.976, 10.759], [6.665, 4.502, 8.876], [4.137, 9.149, 13.554], [1.809, 2.925, 9.305], [0.81, 10.486, 6.189], [6.971, 0.958, 11.561], [8.231, 9.89, 6.322], [2.066, 9.397, 15.354], [6.364, 7.131, 12.969], [0.862, 3.813, 13.411], [7.611, 7.82, 12.166], [0.596, 0.721, 8.575], [6.674, 4.597, 14.377], [3.301, 2.199, 13.543], [3.448, 6.298, 5.714], [4.139, 8.991, 5.424], [9.038, 8.317, 9.991], [2.915, 9.343, 10.637], [4.993, 3.954, 10.864], [2.056, 1.378, 8.893], [2.964, 8.433, 14.41], [1.505, 8.61, 10.8], [5.391, 9.503, 18.464], [6.66, 7.254, 9.87], [8.635, 9.113, 15.307], [9.912, 4.525, 10.428], [3.017, 5.004, 12.324], [1.498, 8.148, 5.294], [10.365, 4.466, 8.882], [4.713, 1.467, 13.734], [6.758, 9.815, 5.664], [2.825, 8.132, 7.505], [6.024, 3.283, 9.807], [8.307, 6.558, 8.175], [2.994, 7.885, 5.898], [3.911, 8.297, 9.858], [2.786, 0.329, 9.918], [4.612, 4.849, 12.159], [8.932, 0.849, 6.714], [0.566, 5.414, 11.2], [9.318, 9.075, 5.396], [3.603, 5.219, 6.975], [0.397, 2.699, 6.967], [4.455, 2.186, 7.362], [5.073, 0.924, 6.525], [7.047, 2.257, 10.54], [9.718, 3.143, 11.145], [5.297, 2.321, 8.761], [10.45, 8.149, 7.504], [1.056, 3.74, 8.075], [5.36, 6.287, 12.007], [9.045, 8.014, 8.333], [8.076, 9.159, 7.756], [1.919, 5.552, 25.732], [3.873, 1.975, 20.02], [8.914, 5.552, 25.728], [7.078, 5.086, 17.853], [1.662, 9.241, 18.833], [3.669, 5.885, 21.688], [9.349, 8.998, 18.366], [8.94, 8.598, 20.477], [8.907, 2.742, 25.788], [1.913, 0.301, 25.738], [0.165, 1.593, 25.366], [0.169, 0.34, 23.782], [8.851, 3.197, 20.126], [8.921, 9.431, 24.268], [8.919, 0.303, 25.74], [0.164, 3.066, 23.98], [3.666, 6.842, 25.364], [3.759, 4.516, 20.27], [5.529, 4.483, 22.103], [5.416, 7.992, 25.791], [7.206, 5.93, 21.663], [5.412, 0.301, 25.724], [9.382, 7.915, 16.747], [7.174, 0.334, 23.782], [1.917, 4.179, 24.26], [8.889, 4.486, 22.03], [2.052, 1.672, 21.859], [9.506, 1.694, 18.66], [5.41, 3.32, 20.389], [5.422, 6.997, 21.847], [8.912, 4.177, 24.262], [7.152, 5.588, 23.782], [0.091, 5.838, 21.576], [3.816, 0.72, 21.736], [3.627, 7.399, 20.154], [5.409, 4.182, 24.264], [1.919, 2.744, 25.789], [1.918, 6.933, 21.914], [1.916, 7.994, 25.79], [7.136, 4.666, 19.972], [1.882, 9.602, 22.095], [5.454, 9.699, 22.09], [7.171, 8.312, 23.979], [9.959, 4.976, 19.694], [5.412, 5.55, 25.742], [8.855, 9.737, 22.183], [3.654, 0.332, 23.777], [0.257, 7.562, 20.3], [5.417, 9.423, 24.261], [5.409, 2.742, 25.789], [0.225, 2.705, 20.643], [3.667, 8.308, 23.971], [8.93, 7.029, 21.894], [3.661, 1.592, 25.358], [2.171, 3.123, 20.256], [3.663, 3.056, 23.963], [4.973, 1.37, 17.653], [7.166, 6.841, 25.366], [0.169, 8.312, 23.969], [0.171, 5.589, 23.777], [7.159, 3.062, 23.969], [0.068, 1.008, 21.828], [0.169, 6.846, 25.36], [1.918, 9.43, 24.262], [3.67, 5.585, 23.78], [5.452, 8.53, 20.418], [5.512, 1.835, 21.869], [2.827, 9.922, 16.638], [7.162, 1.595, 25.36], [8.921, 7.992, 25.792], [1.836, 4.449, 21.966], [0.309, 3.372, 16.397], [4.478, -0.005, 14.354], [3.656, 9.838, 20.292], [7.006, 6.168, 14.092], [8.628, 3.895, 17.744], [10.351, 0.389, 16.638], [7.189, 7.428, 20.113], [0.209, 7.687, 11.832], [10.122, 9.289, 12.888], [5.363, 3.954, 18.208], [0.598, 8.673, 15.583], [3.425, 0.046, 18.345], [0.18, 4.671, 17.775], [7.834, 6.74, 17.19], [3.135, 3.096, 16.14], [5.348, 4.236, 13.485], [1.498, 0.211, 14.524], [1.696, 2.402, 14.657], [0.304, 0.242, 18.435], [1.774, 1.374, 18.714], [6.236, 4.495, 15.983], [6.924, 2.049, 19.566], [7.162, 0.615, 21.789], [4.852, 2.952, 16.559], [9.994, 10.108, 14.483], [8.704, 1.859, 21.677], [2.017, 8.457, 20.576], [9.218, 2.096, 16.542], [5.557, 2.158, 14.993], [9.884, 1.595, 14.543], [0.182, 6.338, 17.044], [10.364, 10.266, 20.323], [9.208, 2.694, 12.97], [6.63, 0.495, 18.399], [7.273, 9.985, 20.048], [1.748, 4.279, 18.602], [5.486, 8.286, 13.622]]}, "run_times": ["melt and quench of 2 cells with the learned potential PET-MAD, 64 runs (180 atoms): 2,268 to 5,567 s each on 4 vCPUs (AMD EPYC, Intel Xeon).", "r²SCAN relaxation, 128 runs (180 atoms): 93 to 1,139 s each on 16 vCPUs (AMD EPYC, Intel Xeon).", "HSE06 single point, 4 runs (180 atoms): 490 to 1,133 s each on 16 vCPUs (AMD EPYC, Intel Xeon)."]}